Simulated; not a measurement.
{"material": "amorphous SiO₂/largely crystalline HfO₂ with an oxide layer of 75% Nb and 25% B", "family": "dipole layers between amorphous silica and largely crystalline hafnia", "design": {"dopant": "Nb", "codopant": "B", "share": 25}, "added_cations_1e14_per_cm2": {"B": 1.81, "Nb": 5.44}, "method": "Learned potentials made this structure. NEP89 quenched the two films, and PET-MAD relaxed them, and then, with every mass set to 25 u, melted the middle of the stack at 5000 K, held it at 3200 K for 4.5 ps, cooled it to 1400 K in 9 ps and then to 100 K, and relaxed it. r²SCAN at 500 eV (PAW, Γ point, dipole correction) then relaxed it for up to 12 steps, towards 0.12 eV/Å. Atoms tagged 0 stayed where the potentials put them, and those tagged 2 moved as one body. The undoped stacks' and crystalline oxides' values were calculated beforehand in the DFT code, with the same PAW files. A threshold shift is the vacuum step of a blank, which is the same stack with a layer of HfO₂, less this stack's.", "check_against_measurements": "This method missed its check: for six elements, differences between mean shifts were 0.32 V off, where 0.25 was allowed and predicting no change gives 0.44. That supports a large change's direction, and not its size. The other quantities are unchecked. No measured shift was compared for B. No measured shift was compared for Nb.", "limits": "There is no silicon channel, gate metal or fixed charge, and the layer was put at the interface by hand. The potentials have no explicit long-range electrostatics. PET-MAD's energies favour large dipoles more than r²SCAN's do, so it probably exaggerates differences between layers. The slab's free faces can set its gap. The melt's height is fixed by an assumed volume for each oxide, which the added thickness mostly repeats.", "note": "This is one small glass. Its step scatters from glass to glass by 0.6 to 1.2 V, depending on the layer, so only the mean of many is a prediction. A state's shares are as the DFT code divides it among the atoms, and another division would give other shares.", "zero_of_the_shifts": "The blank only adds HfO₂ to HfO₂, which should shift nothing, yet its vacuum step lies 0.26 ± 0.05 V from that of the stack with no layer, for an unknown cause. So the zero of these shifts is unsure by about that much, and those from the blank were mostly more negative than the measured ones. This layer's mean shift is negative from the blank and positive from the stack with no layer, so the calculation doesn't show which way it moves a threshold.", "threshold_shift_of_all_cells_V": {"mean": -0.247, "standard_error": 0.063, "cells": 122, "mean_from_the_stack_with_no_layer": 0.011}, "r2SCAN": {"vacuum_step_hafnia_less_silica_eV": -0.836, "slab_gap_eV": 3.105, "highest_filled_state_shares": {"O": 0.95, "Si": 0.0, "Hf": 0.05, "Nb": 0.0, "B": 0.0}, "lowest_empty_state_shares": {"O": 0.32, "Si": 0.0, "Hf": 0.02, "Nb": 0.66, "B": 0.0}, "threshold_shift_V": -0.783, "largest_force_left_eV_per_angstrom": 0.103, "dopants": {"B": {"effective_coordination_number": 2.96, "oxygen_bond_angstrom": 1.372, "share_of_its_oxygens_on_Si": 0.0, "share_of_its_oxygens_on_Hf": 0.5}, "Nb": {"effective_coordination_number": 4.53, "oxygen_bond_angstrom": 1.915, "share_of_its_oxygens_on_Si": 0.32, "share_of_its_oxygens_on_Hf": 0.4}}, "Si_O_Si_bridges": 40, "oxygens_on_one_Si": 16, "O_O_bonds": 0}, "structure_from_the_learned_potentials": {"cell_angstrom": [10.5, 10.5, 30.0], "elements": "O O O O O O Si Si O Si Si O Si Si O O O Si O O O O O Si O Si O O O O O O Si O O Si Si Si O Si O O O O Si O O O Si O O Si Si Si O Si O O O Si O Si O O O Si O O O Si O O O Hf O Hf O O Hf O O O O O Hf Hf O O O O O O Hf O Hf O O O O Hf O O O O O O Hf Hf Hf Hf O O Hf O O O Hf Hf O O O Hf O O O Hf Hf Hf O Hf O O O Hf Hf O O Hf O O O O O Hf O Nb Nb O O B O B Nb O O O Nb O O O O O O O Nb Nb O O O O", "tags": "01001011010111000000111110000110010111011001010100001110001000111111111121122112221212221211211211112221111212112222212221212222212112111211211111111111111111111111111111", "positions_angstrom": [[6.141, 8.973, 7.648], [7.944, 5.045, 13.244], [9.391, 1.949, 9.408], [10.166, 5.298, 6.602], [0.799, 7.514, 10.09], [6.963, 2.756, 8.76], [8.339, 3.212, 9.512], [10.308, 0.031, 12.525], [1.742, 6.793, 5.83], [4.136, 8.647, 10.772], [8.683, 5.002, 7.208], [9.151, 0.355, 11.442], [9.018, 4.4, 12.158], [3.809, 7.971, 14.745], [5.403, 3.307, 6.802], [3.148, 7.397, 8.007], [1.824, 9.548, 8.331], [3.17, 6.574, 6.602], [3.683, 3.306, 8.78], [4.172, 9.455, 9.397], [2.834, 9.04, 11.634], [6.292, 7.309, 16.239], [5.506, 8.891, 11.592], [3.065, 3.844, 10.235], [6.22, 6.38, 11.419], [0.199, 6.823, 6.352], [8.494, 9.266, 6.924], [4.538, 7.1, 5.874], [6.724, 8.22, 5.352], [2.543, 2.615, 11.132], [1.858, 4.976, 10.173], [7.877, 6.436, 6.986], [0.592, 8.653, 8.918], [4.045, 7.071, 10.381], [10.077, 9.801, 9.401], [9.048, 0.419, 9.844], [1.808, 8.281, 12.639], [3.159, 9.244, 19.705], [7.638, 0.006, 9.162], [5.945, 7.624, 12.514], [10.26, 5.787, 16.28], [3.407, 5.007, 6.854], [8.854, 4.558, 8.781], [7.412, 2.339, 14.307], [5.357, 8.448, 6.291], [10.055, 5.43, 11.447], [4.016, 9.436, 6.633], [0.377, 9.031, 12.497], [8.147, 7.855, 6.142], [7.968, 3.675, 6.522], [6.979, 1.038, 6.815], [7.304, 10.127, 7.636], [2.305, 2.132, 12.666], [5.087, 5.835, 10.312], [4.579, 1.628, 15.798], [4.506, 4.257, 7.769], [0.11, 7.644, 7.754], [5.345, 5.358, 8.682], [3.205, 7.799, 20.433], [3.329, 9.028, 8.081], [9.567, 7.525, 5.374], [6.842, 2.643, 7.15], [8.105, 3.64, 11.046], [7.098, 8.15, 13.536], [3.596, 6.833, 15.843], [7.083, 9.142, 20.027], [4.351, 4.545, 10.961], [9.436, 0.273, 13.869], [5.177, 4.065, 14.166], [0.965, 6.12, 10.943], [2.357, 8.427, 14.155], [1.056, 1.084, 12.555], [10.386, 3.549, 24.646], [0.339, 1.097, 17.214], [5.782, 8.248, 19.81], [10.385, 10.239, 23.12], [5.135, 9.121, 22.833], [6.859, 5.461, 21.002], [5.072, 6.337, 20.254], [5.134, 6.399, 22.634], [5.136, 3.87, 22.824], [6.883, 3.55, 24.643], [10.449, 2.397, 20.906], [8.635, 9.124, 22.827], [5.072, 1.634, 20.394], [6.885, 4.988, 23.114], [10.387, 6.355, 24.585], [10.383, 1.106, 24.597], [7.063, 2.076, 17.405], [1.634, 9.12, 22.828], [10.359, 5.078, 20.946], [1.578, 2.165, 18.655], [1.634, 7.647, 24.217], [5.071, 3.527, 19.356], [3.168, 3.717, 18.722], [8.636, 3.874, 22.831], [6.202, 5.771, 18.578], [10.434, 9.575, 17.493], [8.164, 10.023, 19.11], [4.886, 5.823, 16.954], [5.143, 1.148, 22.636], [8.635, 6.402, 22.631], [3.382, 8.795, 24.648], [7.057, 2.426, 20.203], [0.089, 7.52, 20.736], [9.056, 7.277, 18.423], [6.887, 3.767, 18.499], [1.635, 2.4, 24.222], [8.692, 6.213, 20.483], [5.134, 7.648, 24.22], [3.408, 5.26, 21.025], [6.73, 10.458, 20.983], [10.387, 4.986, 23.114], [3.386, 6.353, 24.589], [1.639, 6.397, 22.631], [10.383, 8.797, 24.644], [3.385, 10.234, 23.119], [10.112, 8.99, 19.538], [6.884, 6.356, 24.588], [6.885, 8.798, 24.646], [8.636, 1.154, 22.636], [1.601, 1.222, 20.55], [1.637, 3.867, 22.827], [0.03, 3.597, 17.205], [3.386, 3.547, 24.644], [3.386, 4.985, 23.114], [8.634, 7.652, 24.216], [5.136, 2.402, 24.218], [3.388, 1.105, 24.589], [8.62, 1.205, 20.46], [1.631, 1.147, 22.639], [3.81, 9.138, 18.238], [3.767, 5.808, 18.612], [6.885, 10.24, 23.121], [10.403, 3.621, 19.295], [10.212, 10.385, 20.998], [6.485, 4.507, 16.434], [8.635, 2.401, 24.223], [3.616, 10.413, 20.827], [8.898, 1.158, 16.259], [6.889, 1.107, 24.596], [4.663, 1.032, 18.53], [3.622, 1.542, 13.416], [1.722, 6.362, 20.385], [4.571, 9.265, 15.425], [3.791, 2.986, 14.817], [7.077, 4.062, 14.651], [9.564, 1.684, 18.742], [8.207, 8.158, 20.611], [9.958, 4.444, 16.342], [3.646, 3.972, 16.67], [7.578, 1.044, 16.727], [4.091, 0.072, 16.919], [8.646, 4.583, 19.069], [6.87, 10.382, 16.382], [8.888, 8.27, 15.741], [10.275, 7.509, 17.094], [9.778, 3.214, 12.998], [3.2, 2.47, 20.557], [4.682, 7.308, 13.507], [2.196, 3.411, 13.734], [1.666, 6.7, 12.299], [1.622, 9.869, 19.548], [9.004, 3.925, 15.479], [9.511, 2.05, 14.511], [7.151, 8.652, 15.421], [2.341, 0.412, 16.758], [1.116, 7.395, 18.38], [0.619, 1.89, 15.352], [1.528, 4.774, 19.121]]}, "structure_after_r2SCAN": {"cell_angstrom": [10.5, 10.5, 30.0], "elements": "O O O O O O Si Si O Si Si O Si Si O O O Si O O O O O Si O Si O O O O O O Si O O Si Si Si O Si O O O O Si O O O Si O O Si Si Si O Si O O O Si O Si O O O Si O O O Si O O O Hf O Hf O O Hf O O O O O Hf Hf O O O O O O Hf O Hf O O O O Hf O O O O O O Hf Hf Hf Hf O O Hf O O O Hf Hf O O O Hf O O O Hf Hf Hf O Hf O O O Hf Hf O O Hf O O O O O Hf O Nb Nb O O B O B Nb O O O Nb O O O O O O O Nb Nb O O O O", "tags": "01001011010111000000111110000110010111011001010100001110001000111111111121122112221212221211211211112221111212112222212221212222212112111211211111111111111111111111111111", "positions_angstrom": [[6.141, 8.973, 7.648], [8.072, 4.95, 13.276], [9.391, 1.949, 9.408], [10.166, 5.298, 6.602], [0.822, 7.502, 10.08], [6.963, 2.756, 8.76], [8.343, 3.21, 9.514], [10.384, -0.058, 12.491], [1.742, 6.793, 5.83], [4.218, 8.627, 10.765], [8.683, 5.002, 7.208], [9.205, 0.306, 11.438], [9.12, 4.33, 12.162], [3.976, 7.776, 14.696], [5.403, 3.307, 6.802], [3.148, 7.397, 8.007], [1.824, 9.548, 8.331], [3.17, 6.574, 6.602], [3.683, 3.306, 8.78], [4.172, 9.455, 9.397], [2.945, 9.004, 11.675], [6.507, 7.068, 16.159], [5.622, 8.842, 11.538], [3.092, 3.825, 10.243], [6.321, 6.326, 11.331], [0.199, 6.823, 6.352], [8.494, 9.266, 6.924], [4.538, 7.1, 5.874], [6.724, 8.22, 5.352], [2.593, 2.579, 11.127], [1.892, 4.956, 10.15], [7.877, 6.436, 6.986], [0.592, 8.653, 8.918], [4.105, 7.058, 10.368], [10.077, 9.801, 9.401], [9.052, 0.418, 9.848], [1.928, 8.212, 12.658], [3.399, 8.965, 19.612], [7.638, 0.006, 9.162], [6.065, 7.553, 12.439], [10.547, 5.54, 16.18], [3.407, 5.007, 6.854], [8.854, 4.558, 8.781], [7.608, 2.159, 14.25], [5.357, 8.448, 6.291], [10.115, 5.397, 11.444], [4.016, 9.436, 6.633], [0.495, 8.96, 12.503], [8.147, 7.855, 6.142], [7.968, 3.675, 6.522], [6.979, 1.038, 6.815], [7.304, 10.127, 7.636], [2.394, 2.043, 12.649], [5.124, 5.806, 10.303], [4.792, 1.395, 15.684], [4.506, 4.257, 7.769], [0.11, 7.644, 7.754], [5.345, 5.358, 8.682], [3.431, 7.526, 20.356], [3.329, 9.028, 8.081], [9.567, 7.525, 5.374], [6.842, 2.643, 7.15], [8.156, 3.614, 11.057], [7.233, 8.031, 13.462], [3.81, 6.581, 15.742], [7.316, 8.859, 19.916], [4.376, 4.532, 10.963], [9.52, 0.147, 13.837], [5.337, 3.858, 14.152], [1.01, 6.102, 10.927], [2.5, 8.271, 14.175], [1.103, 1.032, 12.53], [10.62, 3.238, 24.558], [0.571, 0.852, 17.131], [6.004, 7.978, 19.712], [10.619, 9.928, 23.032], [5.369, 8.81, 22.745], [7.096, 5.158, 20.913], [5.312, 6.064, 20.188], [5.368, 6.088, 22.546], [5.37, 3.558, 22.736], [7.117, 3.239, 24.555], [10.674, 2.114, 20.841], [8.869, 8.813, 22.74], [5.31, 1.361, 20.339], [7.119, 4.677, 23.026], [10.621, 6.044, 24.498], [10.617, 0.795, 24.509], [7.299, 1.847, 17.354], [1.868, 8.808, 22.741], [10.588, 4.789, 20.873], [1.819, 1.924, 18.595], [1.868, 7.336, 24.129], [5.306, 3.26, 19.314], [3.395, 3.478, 18.725], [8.87, 3.563, 22.743], [6.432, 5.524, 18.513], [10.678, 9.324, 17.386], [8.406, 9.74, 19.009], [5.09, 5.592, 16.894], [5.376, 0.837, 22.548], [8.869, 6.091, 22.543], [3.616, 8.484, 24.56], [7.302, 2.147, 20.144], [0.295, 7.226, 20.642], [9.302, 7.005, 18.305], [7.11, 3.53, 18.462], [1.869, 2.089, 24.134], [8.928, 5.935, 20.4], [5.368, 7.337, 24.132], [3.634, 4.951, 20.917], [6.979, 10.159, 20.896], [10.621, 4.675, 23.026], [3.619, 6.042, 24.501], [1.873, 6.085, 22.543], [10.617, 8.486, 24.556], [3.619, 9.922, 23.031], [10.351, 8.71, 19.445], [7.118, 6.045, 24.5], [7.119, 8.486, 24.558], [8.87, 0.843, 22.548], [1.819, 0.944, 20.466], [1.871, 3.556, 22.739], [0.239, 3.353, 17.15], [3.62, 3.236, 24.556], [3.62, 4.674, 23.026], [8.868, 7.341, 24.128], [5.37, 2.091, 24.13], [3.621, 0.794, 24.501], [8.853, 0.914, 20.38], [1.865, 0.836, 22.551], [4.028, 8.88, 18.134], [3.994, 5.567, 18.55], [7.119, 9.928, 23.033], [10.634, 3.352, 19.23], [10.449, 10.091, 20.915], [6.663, 4.249, 16.409], [8.869, 2.09, 24.135], [3.871, 10.122, 20.732], [9.133, 0.968, 16.19], [7.123, 0.796, 24.508], [4.938, 0.757, 18.461], [3.697, 1.379, 13.356], [1.948, 6.096, 20.31], [4.791, 9.031, 15.374], [3.939, 2.783, 14.798], [7.232, 3.858, 14.622], [9.831, 1.382, 18.68], [8.429, 7.871, 20.508], [10.184, 4.219, 16.291], [3.847, 3.714, 16.653], [7.818, 0.83, 16.66], [4.338, -0.144, 16.852], [8.888, 4.323, 18.985], [7.113, 10.16, 16.317], [9.088, 8.016, 15.656], [10.525, 7.264, 16.986], [9.916, 3.129, 12.944], [3.437, 2.174, 20.505], [4.794, 7.19, 13.396], [2.348, 3.297, 13.739], [1.758, 6.648, 12.265], [1.857, 9.587, 19.479], [9.189, 3.73, 15.452], [9.732, 1.925, 14.464], [7.356, 8.437, 15.361], [2.587, 0.205, 16.705], [1.338, 7.164, 18.306], [0.852, 1.688, 15.271], [1.737, 4.528, 19.043]]}, "run_times": ["melt and quench of 2 cells with the learned potential PET-MAD, 64 runs (170 atoms): 2,084 to 5,626 s each on 4 vCPUs (AMD EPYC, Intel Xeon).", "r²SCAN relaxation, 126 runs (170 atoms): 123 to 1,141 s each on 16 vCPUs (AMD EPYC, Intel Xeon).", "HSE06 single point, 4 runs (170 atoms): 560 to 1,243 s each on 16 vCPUs (Intel Xeon)."]}